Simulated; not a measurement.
{"formula": "Hf2Ni9Zn", "space_group": "P4/mmm", "property": "Bader charges", "method": {"name": "r²SCAN, with Bader's analysis of the density", "program": "our DFT code", "known_error": "In our tests on over 100 crystals, our DFT code's and VASP's mean charges of an element differed by 0.01 e in the median, and by about 0.3 e at most, in perchlorates, where our DFT code's match a calculation with all the electrons."}, "notes": ["Sites are numbered by element in the order of the structure's list, and are given only where an element's atoms differ by 0.05 e or more.", "A Bader charge is not an oxidation state: in a salt it's usually smaller, and in an alloy it also counts how the atoms share the space.", "Our own script averages the atoms' charges, and gives any maximum of the density on a bond between two like atoms of a non-metal or metalloid to those atoms.", "Electrons between the atoms, as in an electride, count as an atom's unless the density has a maximum there.", "The values leave out spin–orbit coupling.", "The remaining notes are on the crystal's structure and ground state.", "r²SCAN can give a metal moments that are too large, or that the real one lacks, and can choose the wrong order."], "caution": "The crystal's structure or ground state is in some doubt; see the notes after the results.", "values": {"mean_charges_e": {"Hf": 1.59, "Ni": -0.39, "Zn": 0.31}, "charges_of_unlike_sites_e": {"Ni1": -0.08, "Ni2": -0.51, "Ni3": -0.54, "Ni4": -0.33}, "mean_basin_volumes_Å3": {"Hf": 11.9, "Ni": 12.3, "Zn": 10.6}}, "structure": {"cell": {"a": 3.661, "c": 10.806}, "sites": [["Hf", "2g", 0, 0, 0.3259], ["Ni", "1c", 0.5, 0.5, 0], ["Ni", "2e", 0, 0.5, 0.5], ["Ni", "2h", 0.5, 0.5, 0.3287], ["Ni", "4i", 0, 0.5, 0.1551], ["Zn", "1a", 0, 0, 0]], "relaxed_in": "r²SCAN", "starting_structure": "a calculated one from the Alexandria database"}, "ground_state": {"method": "r²SCAN", "program": "our DFT code", "energy_above_hull_meV_per_atom": 18, "magnetic_order": "ferromagnetic", "kind_of_order_is_decided_in_this_method": false}, "notes_on_the_results": {"notes": ["The remaining notes are on the crystal's structure and ground state.", "The magnetic order is undecided, since the lowest states are too close to rank with confidence."]}, "run_times": {"this_property": ["Our DFT code, r²SCAN single point with Bader charges (12 atoms, 784 k-points, spin-polarised): 75 s on 16 vCPUs (AMD EPYC)."]}}